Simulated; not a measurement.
{"material": "amorphous HfAl₂O₅", "defect": "interstitial Al", "method": "These results are calculated by density functional theory, in the hybrid HSE06 unless a key names another functional. The film is modelled by 6 periodic cells, with no surface, which were chosen from 8 for a low energy and a wide gap. First the learned potential PET-MAD-S 1.6 quenched them from the melt at about 70 K/ps, with springs to keep hot anions from pairing. r²SCAN then aged each by keeping whichever of over 100 local disturbances lowered it, and r²SCAN+rVV10 relaxed it to zero stress. Plain r²SCAN then relaxed its atoms once more. Each site is a random hollow of a cell. The film only relaxes about the defect, and isn't melted or annealed with it. The search can move the defect by a bond or more, and to another place at each charge. Our plane-wave PAW DFT code relaxed each charge at fixed volume and spin, first in r²SCAN (500 eV) from distorted starts and from the neighbouring charges' structures, and then in HSE06 (450 eV) from the best of those, at the k-point (¼, ¼, ¼), with Γ too for the band edges. Spin–orbit coupling and zero-point motion are left out. Charged cells have Kumagai and Oba's correction, and vertical levels that of Gake et al., both in our own code, with the film's dielectric constants from perturbation theory in r²SCAN, at Γ in one to three of its cells.", "known_error": "In our tests, mostly on vacancies, H and main-group guests in oxides and nitrides, a site's thermodynamic level in HSE06 moved by 0.05 eV in VASP at the same structures (root mean square), by 0.2 in a cell four times as large, and by 0.2 with 60% more starts, which moved a mean of six sites by 0.1. Most hardly moved, and a few by 1 eV or more. Those starts moved HSE06's vertical levels by 0.4 eV, and formation energies in both HSE06 and r²SCAN by 0.2, apart from two sites in Si₃N₄. Where we compared them, HSE06's gaps of such cells lay from about 1.5 eV under measured ones (SiO₂ and AlN) to about 1 over (Nb₂O₅), so whether a level near an edge is in a real film's gap isn't settled.", "check_against_measurements": "In HSE06, eleven vertical levels in amorphous oxides were 0.9 eV from measured absorption, photoemission and detrapping energies (root mean square), which misses our bar of 0.6, though an absorption also has the attraction that these leave out. The error in a change was 1.2 eV, against 2.1 for predicting none. HSE06's thermodynamic levels in two silicate glasses failed against redox potentials in melts: under 80% of pairs were in order, and changes were worse than predicting none. A melt compensates each charge and these cells don't, and the errors follow the defect's charge, by about 1 eV for each unit.", "definitions": "A level is the Fermi level at which two relaxed charges are equal in energy, whatever barrier lies between them. A vertical level keeps the atoms of its first charge, and has no attraction between electron and hole. Each method's edges are its own highest filled and lowest empty levels of the same cell with nothing added. They can be tail states, and they and the film's own traps can lie on the miscoordinated atoms that a fast quench leaves. U is the level at which a charge gains an electron less that at which it loses one. It is given only at sites where every carrier is on or beside the defect, so its mean needn't be the difference of the mean levels. A carrier counts as spread if under about half of it lies in a sphere of 15 atoms' volume. So small a cell can't hold a shallow, hydrogen-like state. A state with no unpaired electron is spin-restricted. Each method has its own state of each charge, which is the lowest that it found, except that one with a spread carrier has to be 0.7 eV lower to count, and one with a carrier trapped elsewhere 0.5 eV. Charges that weren't tried can be lower, as the film itself can trap further carriers. A bond is any contact within 0.45 Å of the covalent radii's sum that no third atom bridges at over 80°. Formation energies have the Fermi level at the method's own valence edge, and exchange atoms with fcc Al. They leave out what the glass itself gained, where undoing the defect shows a gain. An atom's spin or share is that in its Voronoi cell.", "charges_tried": ["+3", "+2", "+1"], "site": "2 of 6", "place_angstrom": [6.91, 1.0, 1.41], "the_host_cells_atoms_by_number_of_bonds_in_r2scan": {"Al": {"4": 13, "5": 8, "6": 7}, "Hf": {"6": 6, "7": 7, "8": 1}, "O": {"2": 2, "3": 49, "4": 19}}, "structure_before_relaxing_made_from_the_r2scan_host": {"lattice_angstrom": [[10.732, -0.236, -0.228], [-0.23, 10.615, 0.02], [-0.227, 0.023, 10.949]], "positions_angstrom": {"Al1": [4.7, 9.43, 9.65], "Al2": [2.92, 1.14, 8.83], "Al3": [5.49, 3.4, 0.52], "Al4": [5.31, 6.59, 3.25], "Al5": [2.24, 4.52, 8.93], "Al6": [5.73, 9.26, 7.14], "Al7": [6.22, 8.2, 0.74], "Al8": [2.58, 7.55, 4.81], "Al9": [5.25, 9.54, 4.17], "Al10": [9.05, 7.23, 0.06], "Al11": [7.95, 2.32, 3.15], "Al12": [4.5, 2.11, 3.25], "Al13": [7.86, 7.38, 3.32], "Al14": [5.04, 6.18, 6.59], "Al15": [5.91, 1.43, 9.15], "Al16": [9.43, 2.27, 7.7], "Al17": [-0.6, 1.37, 5.15], "Al18": [4.65, 0.27, 1.13], "Al19": [2.67, 4.89, 3.55], "Al20": [5.08, 3.78, 8.22], "Al21": [10.55, 3.86, 3.59], "Al22": [0.62, 2.43, 10.45], "Al23": [8.09, 4.91, 1.52], "Al24": [1.06, 1.83, 2.57], "Al25": [8.66, 4.99, 9.36], "Al26": [5.43, 4.01, 4.84], "Al27": [6.66, 6.83, 8.88], "Al28": [0.74, 5.28, 6.14], "Hf29": [8.53, -0.19, 9.1], "Hf30": [0.55, 10.45, 7.16], "Hf31": [2.9, 3.01, 6.3], "Hf32": [6.69, 1.67, 5.87], "Hf33": [3.79, 6.57, 0.07], "Hf34": [2.6, 7.97, 8.03], "Hf35": [10.46, 7.96, 4.89], "Hf36": [9.47, 9.7, 1.72], "Hf37": [1.23, 9.52, 10.48], "Hf38": [2.37, 10.08, 3.18], "Hf39": [0.43, 5.35, 0.76], "Hf40": [8.85, 2.06, 0.38], "Hf41": [9.8, 7.6, 8.19], "Hf42": [8.47, 5.2, 6.17], "O43": [7.37, 1.32, 10.04], "O44": [5.61, 3.12, 9.79], "O45": [8.56, 1.0, 2.12], "O46": [9.34, 3.96, -0.15], "O47": [6.26, 10.12, 8.63], "O48": [1.96, 6.53, 0.77], "O49": [9.52, 6.05, 1.44], "O50": [4.96, 7.33, 1.59], "O51": [9.13, 8.64, 3.42], "O52": [10.24, 9.81, 8.72], "O53": [1.07, 6.51, 4.94], "O54": [5.51, 7.72, 10.0], "O55": [2.69, 1.59, 3.19], "O56": [4.2, 3.96, 3.42], "O57": [10.38, 6.22, 6.79], "O58": [1.9, 4.11, 4.96], "O59": [4.45, 4.78, 0.48], "O60": [4.18, 9.16, 7.9], "O61": [0.35, -0.11, 5.1], "O62": [10.02, 4.21, 5.24], "O63": [8.95, 3.92, 7.9], "O64": [4.89, 0.15, 2.99], "O65": [1.16, 4.1, 10.24], "O66": [5.64, 5.45, 8.22], "O67": [8.44, 1.53, 4.71], "O68": [5.61, 9.82, 0.44], "O69": [3.46, 6.46, 3.61], "O70": [-0.24, 8.7, 0.62], "O71": [7.01, 5.95, 2.56], "O72": [1.09, 4.65, 2.64], "O73": [3.33, 3.12, 8.55], "O74": [2.4, 1.25, 7.08], "O75": [1.44, 8.68, 6.45], "O76": [8.18, 8.29, 9.41], "O77": [8.15, 6.2, 7.97], "O78": [7.16, 3.35, 1.19], "O79": [6.3, 2.51, 3.73], "O80": [7.91, 8.2, 1.21], "O81": [7.03, 3.76, 5.82], "O82": [9.57, 8.8, 6.56], "O83": [0.73, 0.12, 2.37], "O84": [0.29, 2.5, 1.15], "O85": [4.73, 2.02, 1.36], "O86": [9.45, 0.06, -0.01], "O87": [5.92, 10.25, 5.67], "O88": [3.42, 6.95, 6.39], "O89": [2.99, 6.09, 9.05], "O90": [5.65, 2.14, 7.56], "O91": [9.93, 6.18, 9.88], "O92": [-0.16, 1.77, 6.82], "O93": [1.49, 4.33, 7.38], "O94": [4.53, 2.18, 5.2], "O95": [6.24, 8.18, 3.67], "O96": [9.89, 1.83, 9.33], "O97": [4.4, 0.63, 9.7], "O98": [8.98, 3.76, 2.75], "O99": [2.82, 10.04, 1.22], "O100": [1.99, 10.06, 8.61], "O101": [8.11, 1.12, 7.39], "O102": [6.15, 7.59, 7.14], "O103": [7.46, 5.95, 10.43], "O104": [1.76, 1.18, 10.21], "O105": [3.13, 8.56, 10.18], "O106": [1.31, 8.53, 3.74], "O107": [0.9, 7.92, 9.18], "O108": [0.13, 2.37, 3.92], "O109": [3.63, 9.02, 4.52], "O110": [5.69, 5.81, 4.9], "O111": [8.69, 6.62, 4.74], "O112": [4.43, 4.34, 6.48], "Al113": [6.91, 1.0, 1.41]}}, "gap_in_hse06_ev": 5.89, "gap_in_r2scan_ev": 4.81, "levels": [{"charges": "+3/+2", "above_valence_edge_in_hse06_ev": 3.98, "below_conduction_edge_in_hse06_ev": 1.91, "above_valence_edge_in_r2scan_ev": 3.04}, {"charges": "+2/+1", "above_valence_edge_in_hse06_ev": 3.44, "below_conduction_edge_in_hse06_ev": 2.45, "above_valence_edge_in_r2scan_ev": 2.69}, {"charges": "+3/+1", "above_valence_edge_in_hse06_ev": 3.71, "below_conduction_edge_in_hse06_ev": 2.18, "above_valence_edge_in_r2scan_ev": 2.87}], "vertical_levels": [{"from_charge": "+2", "to_charge": "+3", "above_valence_edge_in_hse06_ev": 1.98, "below_conduction_edge_in_hse06_ev": 3.91}, {"from_charge": "+2", "to_charge": "+1", "above_valence_edge_in_hse06_ev": 5.54, "below_conduction_edge_in_hse06_ev": 0.35}, {"from_charge": "+1", "to_charge": "+2", "above_valence_edge_in_hse06_ev": 1.18, "below_conduction_edge_in_hse06_ev": 4.71}], "u_by_charge_in_hse06_ev": {"+2": -0.54}, "states_in_hse06": [{"charge": "+3", "unpaired_electrons": 0, "lowest_of_the_charges_tried_at_fermi_levels": "below 3.71 eV", "formation_energy_in_r2scan_ev": -9.3, "correction_included_in_hse06_ev": 1.34, "bonds_of_the_added_Al": "O at 1.75, O at 1.76, O at 1.77, O at 1.82 Å", "Al_atoms_that_moved_over_1.2_angstrom_and_may_have_moved_the_defect": 1, "unpaired_electrons_tried_in_either_method": [0], "starts": {"HSE06": 1, "r²SCAN": 11}, "largest_force_ev_per_angstrom": 0.03, "relaxed_positions_of_atoms_that_moved_over_0.15_angstrom": {"Al2": [2.89, 1.25, 8.97], "Al3": [5.52, 3.5, 0.38], "Al6": [5.66, 9.38, 7.24], "Al10": [8.9, 7.13, 0.01], "Al11": [7.79, 2.35, 3.36], "Al12": [4.36, 2.03, 3.37], "Al14": [5.15, 6.38, 6.54], "Al16": [9.58, 2.25, 7.8], "Al17": [-0.44, 1.42, 5.17], "Al18": [3.4, 1.09, 0.77], "Al20": [5.05, 3.72, 8.04], "Al22": [0.6, 2.65, 10.51], "Al23": [8.04, 4.94, 1.72], "Hf29": [8.5, -0.21, 9.35], "Hf30": [0.6, 10.4, 7.36], "Hf31": [2.74, 2.84, 6.27], "Hf32": [6.98, 1.6, 6.09], "Hf35": [10.5, 7.79, 4.96], "Hf36": [9.64, 9.43, 1.74], "Hf37": [1.38, 9.0, 10.75], "Hf38": [2.09, 10.36, 3.9], "Hf39": [0.44, 5.53, 0.7], "Hf40": [8.78, 2.21, 0.51], "O43": [7.37, 1.46, 10.1], "O44": [5.61, 3.2, 9.66], "O45": [7.7, 1.17, 2.07], "O48": [1.95, 6.86, 0.59], "O52": [9.96, 9.73, 8.64], "O55": [2.77, 1.7, 2.39], "O59": [4.29, 4.69, 0.49], "O60": [4.08, 9.31, 7.96], "O61": [0.76, 0.11, 5.16], "O64": [5.18, 0.27, 3.06], "O65": [1.11, 4.31, 10.23], "O66": [5.6, 5.43, 7.99], "O67": [8.56, 1.44, 4.69], "O68": [5.79, 9.83, 0.49], "O70": [-0.27, 8.5, 0.65], "O74": [2.41, 1.14, 7.28], "O75": [1.56, 8.76, 6.52], "O78": [7.1, 3.57, 1.12], "O79": [6.12, 2.46, 4.05], "O82": [9.71, 8.82, 6.46], "O83": [0.68, 0.13, 2.54], "O85": [4.99, 1.91, 1.19], "O86": [9.29, 0.09, 0.33], "O94": [3.38, 1.47, 4.8], "O96": [10.04, 1.7, 9.38], "O99": [2.63, 10.08, 1.09], "O100": [1.67, 10.34, 9.18], "O101": [8.24, 1.11, 7.53], "O102": [6.14, 7.73, 7.22], "O104": [2.17, 1.9, 10.51], "O105": [3.22, 8.46, 10.1], "O107": [0.9, 7.93, 8.97], "O112": [4.46, 3.87, 6.26], "Al113": [6.12, 0.54, 1.59]}}, {"charge": "+2", "unpaired_electrons": 1, "carriers": "on or beside the defect", "formation_energy_in_r2scan_ev": -6.26, "correction_included_in_hse06_ev": 0.6, "bonds_of_the_added_Al": "O at 1.74, O at 1.75, O at 1.76, O at 1.80 Å", "Al_atoms_that_moved_over_1.2_angstrom_and_may_have_moved_the_defect": 1, "atoms_with_most_spin": [{"atom": "Al18", "spin": 0.48, "from_the_added_atom_angstrom": 2.8, "bonds": "O at 1.73, O at 1.75, O at 1.85 Å"}, {"atom": "Hf37", "spin": 0.12, "from_the_added_atom_angstrom": 5.0, "bonds": "O at 2.05, O at 2.06, O at 2.10, O at 2.10, O at 2.18, O at 2.34, O at 2.58 Å"}], "unpaired_electrons_tried_in_either_method": [1], "starts": {"HSE06": 1, "r²SCAN": 21}, "largest_force_ev_per_angstrom": 0.033, "relaxed_positions_of_atoms_that_moved_over_0.15_angstrom": {"Al1": [4.63, 9.59, 9.68], "Al2": [2.8, 1.35, 9.0], "Al6": [5.59, 9.35, 7.15], "Al8": [2.75, 7.56, 4.71], "Al9": [5.43, 9.61, 4.3], "Al10": [8.82, 6.94, -0.01], "Al11": [7.71, 2.25, 3.38], "Al12": [4.23, 1.92, 3.37], "Al14": [5.04, 6.35, 6.54], "Al16": [9.82, 2.37, 7.6], "Al17": [-0.4, 1.31, 4.8], "Al18": [3.31, 1.13, 0.8], "Al20": [4.97, 3.72, 8.03], "Al21": [10.71, 3.78, 3.41], "Al22": [0.55, 2.79, 10.54], "Al23": [8.03, 4.8, 1.86], "Al24": [0.93, 1.33, 2.4], "Al25": [8.63, 4.78, 9.26], "Al28": [0.8, 5.44, 5.98], "Hf29": [8.37, -0.33, 9.33], "Hf30": [0.25, 10.71, 7.66], "Hf31": [2.53, 2.97, 6.28], "Hf32": [7.16, 1.64, 6.16], "Hf33": [3.95, 6.6, 0.07], "Hf35": [10.56, 8.1, 5.07], "Hf36": [9.76, 9.37, 1.64], "Hf37": [1.25, 9.13, 10.75], "Hf38": [2.41, 10.31, 5.45], "Hf39": [0.56, 5.87, 0.72], "Hf40": [8.77, 2.06, 0.63], "O44": [5.46, 3.23, 9.7], "O45": [7.53, 1.1, 2.07], "O46": [9.48, 3.47, -0.6], "O48": [2.12, 7.07, 0.77], "O49": [9.39, 5.74, 1.34], "O50": [5.14, 7.3, 1.6], "O51": [9.46, 8.34, 3.34], "O52": [10.0, 9.59, 9.04], "O53": [1.14, 6.79, 4.91], "O55": [2.71, 1.54, 2.4], "O56": [4.17, 3.78, 3.49], "O57": [10.44, 6.37, 6.69], "O58": [1.94, 4.39, 4.93], "O59": [4.32, 4.78, 0.65], "O60": [4.02, 9.34, 7.9], "O61": [0.53, -0.08, 5.42], "O62": [10.09, 4.43, 4.94], "O63": [9.03, 3.88, 7.73], "O64": [5.12, 0.16, 3.09], "O65": [1.14, 4.48, 10.35], "O66": [5.54, 5.4, 7.97], "O67": [8.59, 1.49, 4.7], "O68": [5.79, 9.84, 0.39], "O70": [-0.26, 8.08, 0.64], "O71": [7.08, 5.9, 2.83], "O72": [1.14, 4.86, 2.49], "O73": [3.19, 3.17, 8.39], "O74": [2.38, 1.07, 7.2], "O75": [1.51, 9.01, 6.83], "O76": [7.99, 8.15, 9.48], "O78": [7.09, 3.54, 1.13], "O79": [6.06, 2.36, 4.11], "O80": [7.94, 8.02, 1.25], "O81": [7.17, 3.76, 5.7], "O82": [9.61, 8.93, 6.72], "O83": [-0.53, 0.52, 3.11], "O84": [0.13, 2.31, 1.15], "O85": [4.94, 1.92, 1.21], "O86": [9.14, -0.02, 0.26], "O87": [6.1, 10.39, 5.78], "O90": [5.82, 2.14, 7.55], "O91": [9.81, 6.03, 9.78], "O92": [0.05, 2.02, 6.49], "O93": [1.36, 4.47, 7.35], "O94": [3.39, 1.53, 4.92], "O96": [10.85, 1.7, 8.82], "O98": [8.96, 3.42, 2.7], "O99": [0.86, 10.36, 1.31], "O100": [1.63, 10.44, 9.23], "O101": [8.55, 1.04, 7.54], "O102": [6.04, 7.68, 7.2], "O103": [7.36, 5.75, 10.23], "O104": [2.22, 2.08, 10.56], "O106": [1.7, 8.97, 4.15], "O108": [0.64, 2.43, 3.87], "O109": [4.0, 8.98, 5.08], "O111": [8.57, 6.85, 4.98], "O112": [4.37, 3.82, 6.26], "Al113": [5.97, 0.5, 1.58]}}, {"charge": "+1", "unpaired_electrons": 0, "carriers": "on or beside the defect", "lowest_of_the_charges_tried_at_fermi_levels": "above 3.71 eV", "formation_energy_in_r2scan_ev": -3.56, "correction_included_in_hse06_ev": 0.19, "bonds_of_the_added_Al": "O at 1.74, O at 1.75, O at 1.78, O at 1.81 Å", "Al_atoms_that_moved_over_1.2_angstrom_and_may_have_moved_the_defect": 2, "shortest_new_or_shortened_unbridged_contacts_between_the_films_cations": ["Al1–Al18 at 2.46 Å"], "unpaired_electrons_tried_in_either_method": [0, 2], "starts": {"HSE06": 1, "r²SCAN": 45}, "largest_force_ev_per_angstrom": 0.045, "relaxed_positions_of_atoms_that_moved_over_0.15_angstrom": {"Al1": [3.99, 10.06, 10.57], "Al2": [2.72, 1.4, 9.04], "Al3": [5.51, 3.48, 0.37], "Al6": [5.44, 9.34, 7.18], "Al8": [2.64, 7.54, 4.59], "Al10": [8.77, 6.89, -0.02], "Al11": [7.64, 2.47, 3.74], "Al12": [4.21, 1.83, 3.56], "Al14": [4.89, 6.31, 6.55], "Al16": [9.96, 2.48, 7.57], "Al17": [-0.38, 1.34, 4.84], "Al18": [3.29, 1.15, 0.91], "Al19": [2.74, 4.79, 3.43], "Al20": [4.97, 3.68, 7.96], "Al21": [10.68, 3.81, 3.39], "Al22": [0.53, 2.85, 10.59], "Al23": [8.01, 4.78, 1.89], "Al24": [0.93, 1.32, 2.45], "Al25": [8.66, 4.7, 9.25], "Al27": [6.57, 6.65, 8.81], "Al28": [0.81, 5.48, 5.96], "Hf29": [8.36, -0.39, 9.39], "Hf30": [0.14, 10.75, 7.72], "Hf31": [2.41, 2.93, 6.31], "Hf32": [7.26, 1.11, 6.37], "Hf33": [3.99, 6.56, 0.04], "Hf35": [10.5, 8.13, 5.12], "Hf36": [9.77, 9.36, 1.67], "Hf37": [1.21, 9.11, 10.76], "Hf38": [2.47, 10.2, 5.69], "Hf39": [0.57, 5.93, 0.73], "Hf40": [8.75, 2.06, 0.73], "Hf42": [8.54, 5.24, 5.99], "O44": [5.45, 3.17, 9.62], "O45": [7.51, 1.31, 2.28], "O46": [9.56, 3.36, -0.65], "O47": [6.41, 10.44, 8.19], "O48": [2.13, 7.14, 0.75], "O49": [9.37, 5.71, 1.32], "O51": [9.42, 8.35, 3.35], "O52": [10.02, 9.57, 9.18], "O53": [1.03, 6.79, 4.82], "O54": [5.52, 7.35, 10.16], "O55": [2.71, 1.54, 2.5], "O56": [4.17, 3.7, 3.5], "O57": [10.4, 6.4, 6.65], "O58": [1.94, 4.39, 4.95], "O59": [4.38, 4.76, 0.62], "O60": [3.73, 9.54, 7.31], "O61": [0.43, -0.05, 5.57], "O62": [10.11, 4.46, 4.94], "O63": [8.92, 3.84, 7.67], "O64": [5.08, 0.16, 3.07], "O65": [1.17, 4.53, 10.39], "O66": [5.55, 5.33, 7.9], "O67": [8.58, 1.46, 4.88], "O68": [5.83, 9.88, 0.48], "O69": [3.47, 6.4, 3.47], "O70": [-0.28, 8.05, 0.65], "O71": [6.99, 5.9, 2.76], "O72": [1.14, 4.84, 2.47], "O73": [3.16, 3.18, 8.39], "O74": [2.27, 1.07, 7.27], "O75": [1.29, 8.97, 6.95], "O76": [7.96, 8.13, 9.51], "O77": [8.08, 6.21, 7.79], "O78": [7.15, 3.57, 1.0], "O79": [5.92, 2.17, 4.4], "O80": [7.91, 7.97, 1.27], "O81": [7.34, 3.96, 4.94], "O82": [9.44, 8.93, 6.8], "O83": [-0.51, 0.49, 3.17], "O84": [0.11, 2.27, 1.18], "O85": [4.98, 1.93, 1.15], "O86": [9.05, -0.05, 0.37], "O87": [6.08, 10.12, 5.69], "O88": [3.19, 6.87, 6.4], "O90": [6.1, 2.28, 7.44], "O91": [9.8, 5.99, 9.77], "O92": [0.16, 2.21, 6.42], "O93": [1.3, 4.51, 7.38], "O94": [3.27, 1.44, 5.03], "O96": [11.06, 1.84, 8.77], "O97": [4.41, 0.74, 9.36], "O98": [8.96, 3.44, 2.72], "O99": [0.86, 10.34, 1.34], "O100": [1.62, 10.44, 9.28], "O101": [8.93, 0.92, 7.63], "O102": [5.75, 7.67, 7.4], "O103": [7.4, 5.64, 10.16], "O104": [2.23, 2.11, 10.65], "O105": [3.27, 8.57, 10.02], "O106": [1.58, 9.01, 4.31], "O108": [0.6, 2.46, 3.86], "O109": [3.92, 8.84, 4.82], "O110": [5.48, 5.81, 4.96], "O111": [8.5, 6.87, 4.92], "O112": [4.33, 3.76, 6.25], "Al113": [6.04, 0.61, 1.68]}}]}